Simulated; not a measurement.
{"step": "Hacac* → acac* + H*", "abbreviations": {"Hacac": "acetylacetone (enol), C5H8O2", "acac": "acetylacetonate, C5H7O2"}, "face": "RuAl(100)", "about": "Part of a network of reactions for the thermal atomic layer deposition of RuAl on itself. The slab was cut from the crystal at rev-vdW-DF2's lattice (a = 2.993 Å), and is 8.8 Å thick, with its lowest 57% of atoms held and Al outermost. In rev-vdW-DF2 it had the lowest surface energy of 8 endings of 5 low-index faces that aren't polar, each in its smallest cell, at chemical potentials midway between those of the film's equilibria with its two neighbouring solids. In rev-vdW-DF2's tests of this slab with Cl, CO and an adatom, a finer k-mesh than the energies' moved an energy of adsorption by up to 0.02 eV (0.9%), a wider cell (where the site was the same) by 0.02 eV (0.9%), and more held layers by 0.02 eV (1.2%), where the percentages are of those energies' mean size.", "method": "Plane-wave PAW DFT in our DFT code. rev-vdW-DF2 made the structures and vibrations, from starts that learned potentials proposed, and r²SCAN+rVV10, optB88-vdW and RPBE are single points on those structures. optB88-vdW is close kin to rev-vdW-DF2, so their agreement shows little, and RPBE has no dispersion, so it binds large fragments too weakly. A star marks what is adsorbed. Each fragment is alone in its cell on a clean face, where a film that grows is crowded and rough. Energies are electronic, with no zero-point energy unless they say so. The slab is Al48Ru36, with its lowest 48 atoms held, in a cell of 1.07 nm² by 27.5 Å, with a dipole correction. Its k-mesh is 2×2 shifted for structures and 3×3 for energies, which are extrapolated from a Gaussian smearing of 0.2 eV. Each energy had a search for lower electronic states. rev-vdW-DF2's also tested for a magnet, and the other methods have spin only where it found one. Wavenumbers are with the slab held still, so by the reduced mass the stretch of a bond to one of its atoms is too low, by up to about half where that atom is much the lighter. Reactants and products are each at their lowest found, and apart, from runs that aren't among those timed here. Free molecules and solids were relaxed in rev-vdW-DF2 too, in cells and meshes of their own, and each method has one cutoff for them and the slab. Atoms count as bonded within 1.22 times the sum of their covalent radii plus 0.1 Å, and hollows of different stacking aren't told apart.", "search": "The learned potential PET-MAD began 18 scans and 40 guesses with the bonds half made, and refined the lowest, which it also tried at 24 other places. Another learned potential climbed from 32 copies of the lowest tops. DFT tried 3 of the lowest paths, and a lower one may exist. Moves between sites and conformers are taken to be faster than the step. One calculator jumped between all these structures, which is the likely cause of any warning on its trajectory's energy.", "known_errors": ["Against 15 barriers of small molecules on Ru, Rh, Ir and NiAl, derived from measurements (three are those of functionals that match molecular beams, one of them RPBE), the mean absolute error was 0.41 eV (46% of the mean size) in rev-vdW-DF2, 0.50 (55%) in r²SCAN+rVV10, 0.35 (39%) in optB88-vdW and 0.16 (18%) in RPBE. On average rev-vdW-DF2 put the 7 from the gas 0.56 eV (77%) too low, the 5 splittings on the surface 0.29 eV (31%) too low and the 3 recombinations 0.28 eV (22%) too high. In rev-vdW-DF2, 29 differences between them of over 0.2 eV (0.87 on average) were 58% off, and 86% had the right sign. So rev-vdW-DF2 missed our pass mark (0.2 eV and 25%, with differences under 50% off and 85% right in sign). RPBE met it. Trends between faces are barely tested. No measured case had a halogen, a precursor or a large ligand, or was on Mo or a silicide.", "A random 162 steps were searched again on PET-MAD alone, about three times as hard and from another seed. In rev-vdW-DF2 its top was over 0.1 eV lower (about 14% of a typical barrier) in 24, and that much higher in 11. Only 10 of the lower ones were converged saddles that lead to the products, and those were at most 0.5 eV lower.", "As a test of the program alone, VASP made r²SCAN+rVV10 single points on the same structures for 1099 steps of smaller fragments without spin. Its barriers differed from our DFT code's by a mean 0.004 eV (0.6% of their mean size), and by at most 0.03."], "outcome": "The top is a saddle that was converged on DFT's forces, with a negative curvature along its mode. DFT relaxations from its two sides gave the structures before and after it. Those could stop at 0.05 eV/Å, so either may be a shelf and no true minimum.", "top_above_the_reactants_eV": {"rev-vdW-DF2": 1.16, "r²SCAN+rVV10": 1.21, "optB88-vdW": 1.2, "RPBE": 1.17, "range": "0.05 eV, 4% of their mean size (0.05 eV without RPBE)"}, "top_above_the_free_molecule_eV": {"rev-vdW-DF2": -1.46, "r²SCAN+rVV10": -1.44, "optB88-vdW": -1.58, "RPBE": -0.17, "range": "1.41 eV, 121% of their mean size (0.14 eV without RPBE)", "signs": "agree"}, "reaction_energy_eV": {"rev-vdW-DF2": -0.04, "r²SCAN+rVV10": 0.21, "optB88-vdW": -0.18, "RPBE": -0.14, "range": "0.39 eV, 274% of their mean size (0.39 eV without RPBE)", "signs": "differ"}, "rates": {"about": "By transition-state theory, at kT/h over the highest in free energy of the top and the two sides, with no tunnelling, diffusion or count of equivalent paths. Where two fragments meet, a constant is per site, and is to be multiplied by both coverages. The adsorbate's atoms vibrate harmonically on a rigid slab, with imaginary modes and those under 50 cm⁻¹ raised to that, which understates the entropy of what is loosely bound.", "°C": [200, 300, 400], "forward": {"rev-vdW-DF2_zero_point_change_to_the_top_eV": -0.14, "rev-vdW-DF2_prefactor_over_the_top_at_300_°C_per_s": "9.1e+12", "log10_rate_constant_per_s": {"rev-vdW-DF2": [2.1, 4.0, 5.4], "r²SCAN+rVV10": [1.6, 3.6, 5.0], "optB88-vdW": [1.7, 3.7, 5.1], "RPBE": [2.0, 3.9, 5.3], "range": [0.5, 0.4, 0.4], "range_without_RPBE": [0.5, 0.4, 0.4]}}, "backward": {"rev-vdW-DF2_zero_point_change_to_the_top_eV": 0.01, "rev-vdW-DF2_prefactor_over_the_top_at_300_°C_per_s": "3.8e+12", "log10_rate_constant_per_s": {"rev-vdW-DF2": [-0.3, 2.0, 3.5], "r²SCAN+rVV10": [1.8, 3.7, 5.0], "optB88-vdW": [-2.2, 0.4, 2.2], "RPBE": [-1.5, 1.0, 2.7], "range": [4.0, 3.3, 2.8], "range_without_RPBE": [4.0, 3.3, 2.8]}}, "from_the_gas": {"about": "Of an ideal gas that is trapped at every collision, and then either leaves or takes this step, on 15 sites a nm².", "collisions_per_site_and_s_at_10_Pa": [8100.0, 7300.0, 6800.0], "log10_chance_per_collision": {"rev-vdW-DF2": [0.0, 0.0, 0.0], "r²SCAN+rVV10": [0.0, 0.0, 0.0], "optB88-vdW": [0.0, 0.0, 0.0], "RPBE": [-3.9, -4.3, -4.6], "range": [3.9, 4.3, 4.6], "range_without_RPBE": [0.0, 0.0, 0.0]}}}, "in_rev-vdW-DF2": {"apart": {"Hacac*": "O to 1 Al (×2); C to 1 Al", "acac*": "O to 1 Al (×2); C to 1 Al (×2)", "H*": "H to 1 Al"}, "along_the_path": {"before": {"eV_against_the_top_on_the_structures_mesh": -1.14, "parting_O14–H15_Å": 1.01, "bonded": "O to 1 Al (×2); C to 1 Al"}, "top": {"eV_against_the_top_on_the_structures_mesh": 0.0, "parting_O14–H15_Å": 1.18, "bonded": "O to 1 Al (×2); C to 1 Al (×2); H to 1 Al"}, "after": {"eV_against_the_top_on_the_structures_mesh": -1.19, "parting_O14–H15_Å": 2.31, "bonded": "O to 1 Al (×2); C to 1 Al; H to 1 Ru"}}, "at_the_top": {"bonds_to_the_slab_Å": {"O6–Al(s)": [1.85], "C7–Al(s)": [2.49], "C9–Al(s)": [2.09], "O14–Al(s)": [1.9], "H15–Al(s)": [1.86]}, "own_bonds_Å": {"C1–C5": 1.51, "C5–O6": 1.32, "C5–C7": 1.4, "C7–C9": 1.51, "C9–C10": 1.52, "C9–O14": 1.49, "O14–H15": 1.18}, "bader_charge_e": -2.06, "bader_charges_e": {"C1": 0.02, "C5": 0.61, "O6": -1.34, "C7": -0.28, "C9": -0.14, "C10": 0.04, "O14": -1.17}, "work_function_eV": {"clean": 3.36, "with_it": 3.57}, "largest_move_of_a_slab_atom_Å": 0.22, "wavenumbers_cm-1": "1040i 92 95 130 144 174 196 240 242 266 316 367 384 445 477 525 576 687 750 822 870 934 986 1001 1007 1064 1110 1165 1279 1337 1341 1348 1406 1415 1419 1438 1486 1490 2895 2904 2962 2967 2990 3028 3041", "structure_Å": "C1 0.00 0.00 3.23; H2 -0.63 -0.84 3.53; H3 0.84 -0.37 2.61; H4 0.45 0.45 4.13; C5 -0.76 1.07 2.48; O6 0.02 2.01 1.98; C7 -2.15 0.98 2.38; H8 -2.58 0.11 2.89; C9 -3.17 2.05 2.05; C10 -4.04 2.39 3.24; H11 -3.44 2.74 4.10; H12 -4.62 1.51 3.55; H13 -4.76 3.19 2.97; O14 -2.37 3.26 1.70; H15 -1.85 2.69 0.81; Al(s) 0.13 2.48 0.19; Al(s) -1.63 0.09 0.11; Al(s) -4.06 1.70 0.19; Al(s) -2.53 4.27 0.10"}}, "notes": ["No barrier was sought between the gas and its adsorbed state."], "run_times": ["a search for a fragment's poses with the learned potential PET-MAD (99 atoms): 1,092 s on 16 vCPUs (AMD EPYC).", "a search for a step's saddles with the learned potential PET-MAD (99 atoms): 1,784 s on 16 vCPUs (AMD EPYC).", "rev-vdW-DF2 search for a saddle and its ends in our DFT code, with the learned potential PET-MAD choosing the steps, 2 runs (99 atoms): 431 to 864 s each on 16 vCPUs (AMD EPYC).", "rev-vdW-DF2 relaxation of a slab in our DFT code (84 atoms): 28 s on 16 vCPUs (AMD EPYC).", "rev-vdW-DF2 single point on a slab in our DFT code, with a search for lower electronic states, 3 runs (84 to 99 atoms): 16 to 713 s each on 16 vCPUs (AMD EPYC).", "r²SCAN+rVV10 single point on a slab in our DFT code, with a search for lower electronic states, 2 runs (84 to 99 atoms): 105 to 158 s each on 16 vCPUs (AMD EPYC).", "optB88-vdW single point on a slab in our DFT code, with a search for lower electronic states, 2 runs (84 to 99 atoms): 30 to 59 s each on 16 vCPUs (AMD EPYC).", "RPBE single point on a slab in our DFT code, with a search for lower electronic states, 2 runs (84 to 99 atoms): 25 to 44 s each on 16 vCPUs (AMD EPYC).", "searches for saddles and their ends with a learned potential, and not DFT (99 atoms): 26 s on one shared H100.", "rev-vdW-DF2 force constants of an adsorbate by finite differences in our DFT code, 3 runs (99 atoms): 481 to 641 s each on 16 vCPUs (AMD EPYC, Intel Xeon)."]}